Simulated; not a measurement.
{"formula": "SbO2", "space_group": "C2/c", "property": "electronic permittivity and Born charges", "method": {"name": "HSE06 perturbation theory, with the ions held, on the structure from r²SCAN", "program": "dft", "known_error": "In our tests of HSE06 on 19 crystals without moments, the electronic permittivity was typically 2% from the measured one, and at worst 35% too low."}, "notes": ["Those differ slightly, which adds to the error of any difference between the runs, and can by itself fail a check.", "The indices and the reflectance, at normal incidence, hold well below the gap and above the vibrations, and the polarisability is by Clausius and Mossotti's relation. A single permittivity is a mean over directions, and the single index and the reflectance follow from the mean electronic permittivity. The principal indices are listed lowest first, and the birefringence is their spread.", "Tensors have x along a and y in the plane of a and b, and a Born tensor is that of the atom at its site's listed position, with a row for each direction of the field. An element's sites are numbered in the structure's order.", "The structure's stability wasn't tested in HSE06.", "The values leave out spin–orbit coupling.", "The remaining notes are on the crystal's structure and ground state.", "The gap in r²SCAN is typically 20 to 30% too narrow, by our tests."], "caution": "Some of these results are doubtful; see the notes after them.", "values": {"electronic_permittivity": 4.58, "refractive_index": 2.14, "principal_refractive_indices": [2.064, 2.137, 2.218], "birefringence": 0.154, "reflectance_below_the_gap": 0.132, "electronic_polarisability_Å3_per_formula_unit": 5.02, "electronic_permittivity_tensor": [[4.73, 0, -0.18], [0, 4.26, 0], [-0.18, 0, 4.76]], "born_charges_e": [{"site": "Sb1", "mean": 5.37, "tensor": [[5.75, 0.32, -0.05], [0.1, 5.2, -0.81], [-0.2, 0.06, 5.18]]}, {"site": "Sb2", "mean": 4.15, "tensor": [[4.27, 0, -0.53], [0, 3.58, 0], [-0.44, 0, 4.61]]}, {"site": "O1", "mean": -2.49, "tensor": [[-2.99, -0.59, 0.25], [-0.59, -2.08, -0.55], [0.24, -1.17, -2.41]]}, {"site": "O2", "mean": -2.27, "tensor": [[-2.02, -0.09, 0.04], [-0.11, -2.31, 0.64], [0.08, 0.78, -2.48]]}]}, "measured": ["Measured on Sb2O4 (phase not stated): refractive index 2 (at 589 nm, 298 K).", "Measured on Sb2O4 (cervantite, Pna21): refractive index 2 (at 589 nm, single value listed)."], "structure": {"cell": {"a": 12.127, "b": 4.864, "c": 5.406, "beta": 104.21}, "sites": [["Sb", "4c", 0.25, 0.25, 0], ["Sb", "4e", 0, 0.2124, 0.25], ["O", "8f", 0.0938, 0.0876, 0.9657], ["O", "8f", 0.1924, 0.4483, 0.6761]], "relaxed_in": "r²SCAN", "starting_structure": "a measured one from the Crystallography Open Database"}, "ground_state": {"method": "r²SCAN", "program": "dft", "energy_above_hull_meV_per_atom": 0, "magnetic_order": "none"}, "notes_on_the_results": {"notes": ["The field's k-mesh was a little too coarse. So HSE06's response is corrected by two thirds of the change that r²SCAN shows from that mesh to a converged one, since HSE06's electronic permittivity changed by about that share in our tests. Uncorrected, the mean electronic permittivity is 4.56."]}, "run_times": {"this_property": ["HSE06 single point (12 atoms, 36 k-points): 14 s on 16 vCPUs (AMD EPYC).", "HSE06 DFPT permittivity and Born charges with their ground state (12 atoms, 36 k-points): 7.4 min on 16 vCPUs (AMD EPYC).", "r²SCAN DFPT permittivity and Born charges with their ground state (12 atoms, 36 k-points): 30 s on 16 vCPUs (AMD EPYC).", "r²SCAN DFPT permittivity and Born charges with their ground state (12 atoms, 100 k-points, 100-point k-mesh for the density and further k-points of its own for the field's response): 13 s on 16 vCPUs (AMD EPYC).", "Together these used 2.2 vCPU-hours."]}}